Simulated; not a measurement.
{"formula": "GaAlP2", "space_group": "P-4m2", "property": "electronic permittivity and Born charges", "method": {"name": "HSE06 perturbation theory, with the ions held, on the structure from r²SCAN", "program": "dft", "known_error": "In our tests of HSE06 on 19 crystals without moments, the electronic permittivity was typically 2% from the measured one, and at worst 35% too low."}, "notes": ["The indices and the reflectance, at normal incidence, hold well below the gap and above the vibrations, and the polarisability is by Clausius and Mossotti's relation. A single permittivity is a mean over directions, and the single index and the reflectance follow from the mean electronic permittivity. The principal indices are listed lowest first, and the birefringence is their spread.", "Tensors have x along a and y in the plane of a and b, and a Born tensor is that of the atom at its site's listed position, with a row for each direction of the field.", "The structure's stability wasn't tested in HSE06.", "The remaining notes are on the crystal's structure and ground state.", "The gap in r²SCAN is typically 20 to 30% too narrow, by our tests."], "structure": {"cell": {"a": 3.867, "c": 5.464}, "sites": [["Ga", "1a", 0, 0, 0], ["Al", "1c", 0.5, 0.5, 0.5], ["P", "2g", 0, 0.5, 0.2501]], "relaxed_in": "r²SCAN", "starting_structure": "a calculated one from the Materials Project"}, "values": {"electronic_permittivity": 8.05, "refractive_index": 2.84, "principal_refractive_indices": [2.836, 2.838, 2.838], "birefringence": 0.002, "reflectance_below_the_gap": 0.229, "electronic_polarisability_Å3_per_formula_unit": 13.7, "electronic_permittivity_tensor": [[8.05, 0, 0], [0, 8.05, 0], [0, 0, 8.04]], "born_charges_e": [{"site": "Ga", "mean": 2.25, "tensor": [[2.29, 0, 0], [0, 2.29, 0], [0, 0, 2.16]]}, {"site": "Al", "mean": 2.21, "tensor": [[2.15, 0, 0], [0, 2.15, 0], [0, 0, 2.33]]}, {"site": "P", "mean": -2.23, "tensor": [[-2.18, 0, 0], [0, -2.26, 0], [0, 0, -2.25]]}]}, "ground_state": {"method": "r²SCAN", "program": "dft", "energy_above_hull_meV_per_atom": 4, "magnetic_order": "none"}, "run_times": {"this_property": ["HSE06 single point (4 atoms, 64 k-points): 5 s on 16 vCPUs (AMD EPYC).", "HSE06 DFPT permittivity and Born charges with their ground state (4 atoms, 64 k-points, 240-point k-mesh for the field's response in a reduced basis, 3×3×3 k-mesh for the exact exchange in that response): 3.5 min on 32 vCPUs (AMD EPYC).", "Together these used 1.9 vCPU-hours."]}}